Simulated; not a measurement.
{"formula": "Ca2Au2GaAl3", "space_group": "Cm", "property": "electric field gradients and quadrupole couplings", "method": {"name": "r²SCAN", "program": "dft", "known_error": "These runs use's own PAW data, which differ from the ground state's."}, "notes": ["The gradients are for atoms at rest. Vzz is the tensor's principal value of largest size. A coupling is the size of eQVzz/h, for the isotope's tabulated quadrupole moment Q (Stone, IAEA, INDC(NDS)-0833, 2021). A site's number counts its element's sites in the structure's order.", "Spin–orbit coupling is left out, which can move the gradients at and beside Au. In our tests it moved some heavy elements' by next to nothing, and Bi's in Bi₂Se₃ by over half."], "caution": "Some of these results are doubtful; see the notes after them.", "values": {"sites": {"Ca1": {"Vzz_1e21_V_per_m2": 2.51, "asymmetry": 0.92, "isotope": "43Ca", "quadrupole_coupling_size_MHz": 2.48, "highest_NQR_line_MHz": 0.482}, "Ca2": {"Vzz_1e21_V_per_m2": 2.66, "asymmetry": 0.62, "isotope": "43Ca", "quadrupole_coupling_size_MHz": 2.62, "highest_NQR_line_MHz": 0.539}, "Au1": {"Vzz_1e21_V_per_m2": -10.2, "asymmetry": 0.55, "Vzz_axis": "along b", "isotope": "197Au", "quadrupole_coupling_size_MHz": 135, "highest_NQR_line_MHz": 70.6}, "Au2": {"Vzz_1e21_V_per_m2": 5.76, "asymmetry": 0.75, "Vzz_axis": "along c", "isotope": "197Au", "quadrupole_coupling_size_MHz": 76.2, "highest_NQR_line_MHz": 41.5}, "Ga": {"Vzz_1e21_V_per_m2": 2.99, "asymmetry": 0.73, "isotope": "69Ga", "quadrupole_coupling_size_MHz": 12.4, "highest_NQR_line_MHz": 6.72}, "Al1": {"Vzz_1e21_V_per_m2": 1.22, "asymmetry": 0.56, "isotope": "27Al", "quadrupole_coupling_size_MHz": 4.34, "highest_NQR_line_MHz": 1.23}, "Al2": {"Vzz_1e21_V_per_m2": -1.3, "asymmetry": 0.9, "isotope": "27Al", "quadrupole_coupling_size_MHz": 4.62, "highest_NQR_line_MHz": 1.24}, "Al3": {"Vzz_1e21_V_per_m2": 1.8, "asymmetry": 0.47, "isotope": "27Al", "quadrupole_coupling_size_MHz": 6.38, "highest_NQR_line_MHz": 1.84}}}, "structure": {"cell": {"a": 10.375, "b": 4.388, "c": 6.982, "beta": 90.44}, "sites": [["Ca", "2a", 0, 0, 0], ["Ca", "2a", 0.1504, 0, 0.5071], ["Au", "2a", 0.2841, 0, 0.0027], ["Au", "2a", 0.863, 0, 0.503], ["Ga", "2a", 0.4478, 0, 0.7], ["Al", "2a", 0.4357, 0, 0.3123], ["Al", "2a", 0.7154, 0, 0.1986], ["Al", "2a", 0.7159, 0, 0.8102]], "relaxed_in": "r²SCAN", "starting_structure": "a calculated one from the Open Quantum Materials Database"}, "ground_state": {"method": "r²SCAN", "program": "dft", "energy_above_hull_meV_per_atom": 44, "magnetic_order": "none"}, "notes_on_the_results": {"notes": ["By Löwdin's projections in the DFT code, Au1's d orbitals hold 9.53 electrons, and dxy + dx²−y² − (dxz + dyz)/2 − dz² is +0.01, with z along the axis of Vzz; Au2's d orbitals hold 9.53 electrons, and dxy + dx²−y² − (dxz + dyz)/2 − dz² is +0.03, with z along the axis of Vzz. These counts move charge from anions to cations, so they compare only between sites with like neighbours, and to about 0.03 electron. A positive imbalance makes Vzz more positive, but uneven p orbitals, which aren't counted, often outweigh it.", "The gradient at Au1 and Au2 is less sure than the known error says. Those of linear gold(I) were 11 to 38% too small, and those of square-planar gold(III) up to 1.9 mm/s off, most of all where the measured one is near zero.", "At Ca1, Ca2, Ga, Al1, Al2 and Al3, a coarser mesh of k-points may change the gradient by up to a quarter, or by 0.04 × 10²¹ V/m² where it is small.", "Where the asymmetry is near 1, Vzz's sign and axis say little."]}, "run_times": {"this_property": ["r²SCAN single point with electric field gradients (8 atoms, 2,560 k-points): 5.8 min on 4 vCPUs (Intel Xeon).", "r²SCAN single point with electric field gradients on a coarser k-mesh as a check (8 atoms, 1,296 k-points): 47 s on 4 vCPUs (Intel Xeon).", "r²SCAN single point (8 atoms, 576 k-points): 17 s on 16 vCPUs (AMD EPYC).", "Together these used 31 vCPU-minutes."]}}